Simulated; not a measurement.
{"formula": "FeWO4", "space_group": "P2/c", "property": "band gap", "method": {"name": "HSE06, without phonons or spin–orbit coupling, but for the values that name the coupling", "program": "dft", "known_error": "In our tests on 44 magnetic insulators of 3d metals, HSE06 missed the measured gap, mostly an edge of absorption, by 0.7 eV on average, and was usually too wide."}, "notes": ["Whether the gap is direct is judged in the zone of the magnetic cell, which is twice as large as the crystal's primitive cell and folds its bands.", "That is with the moments along c, and is only an estimate, since a magnet's band edges may be other states in the two methods.", "The remaining notes are on the crystal's structure and ground state.", "r²SCAN+U can choose the wrong magnetic order, or give one to a crystal that really has none."], "caution": "Some of these results are doubtful; see the notes after them.", "values": {"band_gap_eV": 2.21, "gap_type": "indirect", "least_direct_gap_eV": 2.24, "band_gap_with_spin_orbit_eV": 2.18, "sizes_of_the_largest_moments_within_atomic_spheres_μB": {"Fe": 3.46}}, "measured": ["Measured: ordered moment 4.75 μB (for Fe, 30 K, neutron powder diffraction)."], "structure": {"cell": {"a": 4.763, "b": 5.686, "c": 4.995, "beta": 90.16}, "sites": [["Fe", "2e", 0, 0.1719, 0.25], ["W", "2f", 0.5, 0.68, 0.25], ["O", "4g", 0.2456, 0.1247, 0.6069], ["O", "4g", 0.2888, 0.3911, 0.0652]], "relaxed_in": "r²SCAN+U (U = 2.5 eV on Fe and 3 eV on W)", "starting_structure": "a measured one from the Crystallography Open Database"}, "ground_state": {"method": "r²SCAN+U", "program": "dft", "energy_above_hull_meV_per_atom": 0, "band_gap_eV": 1.82, "band_gap_with_spin_orbit_eV": 1.79, "magnetic_order": "antiferromagnetic"}, "notes_on_the_results": {"notes": ["HSE06's state is the lower of two that were found with the d or f orbitals filled differently, by 2 meV per atom.", "The gap with spin–orbit coupling is HSE06's, less the 0.03 eV that the coupling takes from the gap in r²SCAN+U on this structure.", "The remaining notes are on the crystal's structure and ground state.", "Two compounds that might be among its lowest competing phases, W₈O₂₁ (from the Materials Project, space group Pbam, with 116 atoms in its primitive cell) and W₂₅O₇₃ (from the Materials Project, space group P2/c, with 196 atoms in its primitive cell), went uncalculated, so the energy above the hull may be too low.", "The lowest calculated mixture of competing phases rests on the fitted energy of Fe, with which that metal's compounds are usually off by 0.1 eV for each of its atoms, and seldom by over 0.3. Alloys and other metal-rich compounds of Fe are left out in r²SCAN+U, and one of them might lower the mixture."]}, "run_times": {"this_property": ["HSE06 single point with band energies, 2 runs (24 atoms, 30 k-points, bands at 2 k-points, spin-polarised): 2.8 to 6.7 min each on 16 vCPUs (AMD EPYC).", "PBEsol+U single point, 2 runs (24 atoms, 12 k-points, spin-polarised): 9 to 33 s each on 4 vCPUs (Intel Xeon).", "PBEsol+U single point (24 atoms, 12 k-points, spin-polarised): 20 s on 16 vCPUs (AMD EPYC).", "PBEsol+U search for the lowest filling of the orbitals (24 atoms, 12 k-points, spin-polarised, light settings): 6.9 min on 4 vCPUs (Intel Xeon).", "Together these used 3.1 vCPU-hours."]}}